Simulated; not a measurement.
{"material": "amorphous Si₉₀N₁₀ at 2.263 g/cm³", "family": "covalent amorphous films", "design": {"base": "Si", "second": "N", "second_percent": 10, "third": null, "third_percent": 0, "fourth": null, "fourth_percent": 0, "packing": 94}, "nominal_atomic_percent": {"N": 10.0, "Si": 90.0}, "method": "One cell of this glass, which learned potentials quenched from the melt and DFT then relaxed. One cell's values scatter about the glass's. Springs hindered gas molecules from forming while it was hot, and where there is Si they also hinder any O from bonding to C or H. The density is an input. So fast a quench leaves far more dangling bonds than a real film has, and the composition may really crystallise or unmix. VASP then calculated the cells in r²SCAN+rVV10 at one k-point, without spin. A cell counts as relaxed if no force is over 0.15 eV/Å. A learned potential proposes how the ions follow a strain or a field, and directions in which it slides are pinned. That can leave one cell's modulus a fifth too high. The moduli are Voigt's averages, an upper bound. Neighbours are counted within 0.4 Å of the sum of their covalent radii but not across four-membered rings, and their means are over the atoms other than hydrogen. The mean bond length averages each kind of bond's median, and leaves out bonds to hydrogen. The formation energy is from the elements' crystals and molecules, whose runs had their own cutoff and k-meshes, with no correction. The electrons' responses are plain r²SCAN's. The spectrum is of independent electrons on a finer mesh, with the empty bands raised by HSE06's shift. The index is at 633 nm, from ε∞ in a finite field, with that spectrum's dispersion. A defect's absorption can pull a cell's index below √ε∞.", "check_against_measurements": {"summary": "Against measurements on deposited films, at their measured densities, this method's mean error, and its root-mean-square error in a change, were: Young's modulus 15% high and 31% (9 cases, and 4 with no value); index 31% high and 76% (10 cases, and 7 with no value); dielectric constant κ 4% low and 23% (13 cases, and 1 with no value). Over amorphous materials of all sorts, they were 1% high and 2% for 50 bond lengths, and 1% high and 13% for 53 coordination numbers. The index did no better than predicting no change. No formation energy or thermal conductivity was compared.", "properties": {"Young's modulus": {"bar": "missed, with an error in a change of 31%, against a bar of 22% and 143% for predicting no change", "least_change_taken_as_resolved": "37%"}, "dielectric constant κ": {"bar": "missed, with an error in a change of 23%, against a bar of 15% and 40% for predicting no change", "least_change_taken_as_resolved": "27%"}, "mean bond length": {"bar": "missed, with an error in a change of 2.7% among films, against a bar of 2% and 22% for predicting no change", "least_change_taken_as_resolved": "4%"}, "mean coordination number": {"bar": "missed, with an error in a change of 13% (15% among films), against a bar of 10% and 69% for predicting no change", "least_change_taken_as_resolved": "17%"}}, "failed": {"refractive index": "an error in a change of 76%, against a bar of 3.5% and 18% for predicting no change"}}, "atoms_in_the_cell": {"N": 10, "Si": 90}, "density_g_per_cm3": 2.263, "youngs_modulus_gpa": 119.465, "mean_coordination": 3.86, "mean_bond_length_angstrom": 2.284, "formation_energy_ev_per_atom": 0.097, "pressure_gpa": -2.604, "bulk_modulus_gpa": 72.266, "shear_modulus_gpa": 48.782, "hse06_gap_between_levels_at_gamma_ev": 0.202, "failures": ["It gave no response to a field. Its gap in r²SCAN is under 0.25 eV, which is too narrow for a finite field."], "structure_from_the_learned_potential": {"cubic_cell_side_angstrom": 12.509, "positions_angstrom": {"N": [[2.296, 2.839, 10.68], [8.125, 3.841, 1.515], [5.515, 4.828, 10.824], [2.651, 2.683, 5.634], [4.271, 2.996, 0.085], [5.543, 5.155, 1.12], [5.894, 2.478, 2.249], [2.954, 5.315, 11.96], [1.641, 2.742, 1.081], [3.01, 0.593, 12.082]], "Si": [[4.79, 1.442, 9.208], [7.918, 2.739, 0.111], [4.839, 9.254, 5.512], [12.384, 6.731, 8.476], [2.524, 1.889, 9.153], [2.272, 4.588, 10.483], [10.032, 10.092, 10.146], [6.722, 4.931, 4.365], [1.98, 3.17, 2.79], [3.808, 7.684, 1.591], [12.035, 2.467, 8.919], [3.025, 9.851, 1.393], [8.217, 6.945, 9.717], [8.672, 11.522, 1.866], [0.042, 4.779, 9.974], [7.423, 3.667, 8.152], [10.535, 0.289, 5.353], [2.998, 9.064, 9.893], [10.776, 5.557, 7.239], [10.07, 1.624, 9.766], [8.503, 6.264, 3.842], [1.628, 6.952, 4.816], [2.113, 6.617, 0.301], [10.81, 10.722, 6.486], [2.481, 11.913, 4.56], [6.135, 6.494, 10.828], [6.522, 0.567, 5.355], [5.043, 10.951, 1.346], [12.114, 0.296, 0.131], [10.316, 12.292, 11.177], [5.734, 8.191, 7.457], [3.566, 10.991, 6.472], [1.18, 8.151, 11.122], [8.287, 1.451, 8.317], [4.46, 12.181, 3.33], [5.229, 8.449, 9.803], [6.944, 10.084, 2.456], [8.611, 1.356, 6.03], [2.102, 3.331, 7.176], [0.293, 8.398, 3.61], [9.567, 8.016, 0.821], [7.196, 11.906, 8.59], [1.542, 12.293, 11.466], [8.101, 8.066, 7.56], [6.131, 10.872, 4.466], [4.125, 6.484, 7.177], [5.922, 6.871, 0.766], [9.197, 4.947, 9.051], [10.743, 9.042, 4.644], [3.523, 4.71, 8.457], [10.789, 5.99, 0.992], [5.447, 3.773, 9.392], [4.595, 5.544, 5.041], [0.323, 6.54, 1.979], [9.447, 3.497, 10.961], [11.905, 2.169, 5.04], [1.862, 7.398, 7.118], [4.562, 4.629, 12.29], [9.499, 4.552, 2.374], [1.624, 1.639, 4.598], [7.649, 7.782, 2.142], [9.577, 7.172, 5.759], [10.984, 2.684, 2.891], [2.75, 2.301, 12.276], [6.616, 11.889, 10.91], [8.6, 8.688, 11.29], [6.517, 4.107, 2.179], [0.797, 0.355, 9.243], [5.295, 1.812, 3.732], [0.129, 10.731, 8.157], [1.371, 10.452, 3.031], [11.381, 4.326, 11.97], [11.982, 8.855, 9.6], [12.206, 3.602, 6.859], [5.639, 2.055, 0.569], [2.159, 9.691, 7.778], [4.723, 0.094, 12.24], [2.138, 10.119, 11.789], [8.946, 10.282, 8.023], [11.971, 11.499, 2.085], [3.794, 7.489, 4.015], [8.352, 0.267, 12.396], [10.243, 0.353, 3.058], [0.752, 5.006, 3.684], [12.375, 2.583, 0.864], [7.503, 3.362, 5.863], [6.409, 9.621, 11.49], [3.721, 3.408, 4.432], [5.278, 0.034, 7.342], [10.302, 9.829, 2.215]]}}, "structure_relaxed_by_dft": {"cubic_cell_side_angstrom": 12.509, "positions_angstrom": {"N": [[2.305, 2.735, 10.748], [8.106, 3.888, 1.502], [5.531, 4.814, 10.841], [2.644, 2.694, 5.662], [4.3, 2.936, 0.093], [5.529, 5.148, 1.124], [5.907, 2.546, 2.344], [2.951, 5.25, 11.96], [1.613, 2.804, 1.123], [2.939, 0.543, 12.371]], "Si": [[4.997, 1.264, 9.451], [7.894, 2.744, 0.133], [4.83, 9.342, 5.43], [12.399, 6.741, 8.477], [2.669, 1.765, 9.26], [2.278, 4.488, 10.493], [10.035, 10.087, 10.125], [6.698, 5.002, 4.385], [1.947, 3.232, 2.825], [3.757, 7.598, 1.626], [12.114, 2.462, 8.954], [3.103, 9.782, 1.408], [8.175, 6.978, 9.699], [8.698, 11.537, 1.783], [0.057, 4.773, 9.978], [7.423, 3.631, 8.14], [10.541, 0.287, 5.31], [2.956, 9.104, 9.887], [10.814, 5.551, 7.236], [10.116, 1.615, 9.725], [8.523, 6.263, 3.834], [1.627, 6.986, 4.825], [2.09, 6.554, 0.298], [10.879, 10.727, 6.448], [2.415, 11.961, 4.584], [6.101, 6.504, 10.808], [6.513, 0.599, 5.356], [5.279, 10.416, 0.777], [12.074, 0.308, 0.139], [10.33, 12.286, 11.135], [5.728, 8.244, 7.387], [3.571, 11.039, 6.464], [1.191, 8.123, 11.123], [8.377, 1.467, 8.212], [4.249, 12.383, 3.201], [5.156, 8.434, 9.728], [6.958, 10.112, 2.385], [8.637, 1.411, 5.926], [2.165, 3.269, 7.248], [0.311, 8.406, 3.566], [9.525, 8.028, 0.771], [7.35, 11.885, 8.447], [1.535, 12.255, 11.589], [8.105, 8.063, 7.515], [5.953, 11.011, 4.23], [4.138, 6.484, 7.218], [5.888, 6.859, 0.799], [9.184, 4.961, 9.028], [10.759, 9.047, 4.585], [3.575, 4.657, 8.486], [10.762, 6.004, 0.947], [5.479, 3.688, 9.444], [4.576, 5.593, 5.071], [0.288, 6.534, 1.953], [9.401, 3.465, 10.922], [11.883, 2.18, 5.04], [1.876, 7.413, 7.126], [4.566, 4.581, 12.298], [9.504, 4.561, 2.353], [1.606, 1.676, 4.608], [7.647, 7.791, 2.152], [9.613, 7.16, 5.736], [10.968, 2.68, 2.879], [2.74, 2.27, 12.367], [6.626, 12.144, 10.661], [8.524, 8.767, 11.266], [6.515, 4.161, 2.212], [0.869, 0.303, 9.327], [5.264, 1.893, 3.822], [0.142, 10.706, 8.189], [1.429, 10.457, 3.026], [11.343, 4.325, 11.945], [11.978, 8.83, 9.638], [12.251, 3.577, 6.895], [5.629, 2.007, 0.71], [2.17, 9.713, 7.762], [4.378, 0.025, 0.786], [2.132, 10.078, 11.845], [9.029, 10.253, 7.957], [12.008, 11.465, 2.05], [3.784, 7.521, 4.031], [8.361, 0.303, 12.307], [10.298, 0.327, 3.017], [0.709, 5.057, 3.715], [12.352, 2.609, 0.861], [7.388, 3.339, 5.811], [6.313, 9.845, 11.226], [3.695, 3.48, 4.478], [5.344, 0.024, 7.353], [10.322, 9.835, 2.111]]}}, "run_times": ["melt and quenches on learned NEPs in LAMMPS, and an anneal on PET-MAD-S 1.6, 6 runs (100 atoms): 2,478 to 3,132 s each on 4 vCPUs (AMD EPYC, Intel Xeon).", "r²SCAN+rVV10 relaxation in VASP, 6 runs (100 atoms): 254 to 1,495 s each on 16 vCPUs (AMD EPYC, Intel Xeon).", "a step, with no result, 4 runs: 72 to 100 s each on 16 vCPUs (AMD EPYC, Intel Xeon).", "r²SCAN+rVV10 elastic constants in VASP, 6 runs (100 atoms): 699 to 1,389 s each on 16 vCPUs (AMD EPYC, Intel Xeon).", "HSE06 levels in VASP, 4 runs (100 atoms): 93 to 334 s each on 16 vCPUs (AMD EPYC, Intel Xeon).", "r²SCAN optical spectrum in VASP, 4 runs (100 atoms): 391 to 582 s each on 16 vCPUs (AMD EPYC, Intel Xeon)."]}